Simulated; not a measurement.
{"formula": "Sc11Mg9Ni4", "space_group": "Cmmm", "property": "electric field gradients and quadrupole couplings", "method": {"name": "r²SCAN", "program": "our DFT code", "known_error": "In our tests on 74 crystals, none a known magnet or with a U, 83 quadrupole couplings lay typically 10% from the measured ones, but small ones can be far off, and in four salts with nearly degenerate d orbitals Fe's Mössbauer splittings were mostly 1.6 to 3 times too large."}, "notes": ["The gradients are for atoms at rest. Vzz is the tensor's principal value of largest size. A coupling is the size of eQVzz/h, for the isotope's tabulated quadrupole moment Q (Stone, IAEA, INDC(NDS)-0833, 2021). A site's number counts its element's sites in the structure's order.", "The gradient at Ni is less sure than the known error says. In our repeats of gradients over 0.3 × 10²¹ V/m² that passed our other checks, our DFT code's and VASP's sizes differed by over a quarter at 17 of 48 sites of Ni and 12 of 44 of Ir, against 4% of all others.", "The gradients are those of the magnetic state, whose order, uneven filling of the orbitals or slight distortion can give a site a gradient or an asymmetry that the structure's symmetry forbids. Where it makes a site's atoms differ, the largest is given. An NQR line leaves out the hyperfine field of that order, which would split it."], "caution": "Some of these results are doubtful; see the notes after them.", "structure": {"cell": {"a": 14.102, "b": 21.1, "c": 3.333}, "sites": [["Sc", "2a", 0, 0, 0], ["Sc", "4g", 0.3139, 0, 0], ["Sc", "4i", 0, 0.151, 0], ["Sc", "4i", 0, 0.3713, 0], ["Sc", "8p", 0.2446, 0.3345, 0], ["Mg", "2c", 0.5, 0, 0.5], ["Mg", "8q", 0.1069, 0.2563, 0.5], ["Mg", "8q", 0.1503, 0.071, 0.5], ["Ni", "8q", 0.1461, 0.4001, 0.5]], "relaxed_in": "r²SCAN", "starting_structure": "a calculated one from the Alexandria database"}, "values": {"sites": {"Sc1": {"Vzz_1e21_V_per_m2": -1.34, "asymmetry": 0.05, "Vzz_axis": "along c (towards a neighbouring Sc)", "isotope": "45Sc", "quadrupole_coupling_size_MHz": 7.15, "highest_NQR_line_MHz": 1.53}, "Sc2": {"Vzz_1e21_V_per_m2": 2.98, "asymmetry": 0.5, "Vzz_axis": "along a", "isotope": "45Sc", "quadrupole_coupling_size_MHz": 15.9, "highest_NQR_line_MHz": 3.31}, "Sc3": {"Vzz_1e21_V_per_m2": -0.43, "asymmetry": 0.54, "Vzz_axis": "along c (towards a neighbouring Sc)", "isotope": "45Sc", "quadrupole_coupling_size_MHz": 2.31, "highest_NQR_line_MHz": 0.481}, "Sc4": {"Vzz_1e21_V_per_m2": 2.91, "asymmetry": 0.46, "Vzz_axis": "along b", "isotope": "45Sc", "quadrupole_coupling_size_MHz": 15.5, "highest_NQR_line_MHz": 3.25}, "Sc5": {"Vzz_1e21_V_per_m2": 1.51, "asymmetry": 0.49, "Vzz_axis": "at 86° to its shortest bond (to Ni)", "isotope": "45Sc", "quadrupole_coupling_size_MHz": 8.01, "highest_NQR_line_MHz": 1.67}, "Mg1": {"Vzz_1e21_V_per_m2": 1.54, "asymmetry": 0.06, "isotope": "25Mg", "quadrupole_coupling_size_MHz": 7.4, "highest_NQR_line_MHz": 2.22}, "Mg2": {"Vzz_1e21_V_per_m2": -0.76, "asymmetry": 0.31, "isotope": "25Mg", "quadrupole_coupling_size_MHz": 3.63, "highest_NQR_line_MHz": 1.07}, "Mg3": {"Vzz_1e21_V_per_m2": -0.82, "asymmetry": 0.16, "isotope": "25Mg", "quadrupole_coupling_size_MHz": 3.95, "highest_NQR_line_MHz": 1.18}, "Ni": {"Vzz_1e21_V_per_m2": 4.92, "asymmetry": 0.88, "isotope": "61Ni", "quadrupole_coupling_size_MHz": 19.3, "highest_NQR_line_MHz": 10.8}}}, "ground_state": {"method": "r²SCAN", "program": "our DFT code", "energy_above_hull_meV_per_atom": 11, "magnetic_order": "antiferromagnetic", "kind_of_order_is_decided_in_this_method": false}, "notes_on_the_results": {"notes": ["At Sc3, a coarser mesh of k-points changes the gradient by 7%.", "At Mg1, Mg2, Mg3 and Ni, a coarser mesh of k-points may change the gradient by up to a quarter, or by 0.04 × 10²¹ V/m² where it is small.", "Where the asymmetry is near 1, Vzz's sign and axis say little.", "The remaining notes are on the crystal's structure and ground state.", "The magnetic order is undecided, since the lowest states are too close to rank with confidence. DFT often gives a metal weak moments that the real one lacks, so this one's may not be real."]}, "run_times": {"this_property": ["Our DFT code, r²SCAN single point with electric field gradients, 2 runs (48 atoms, spin-polarised): 3.3 min (108 k-points) and 6.1 min (56 k-points) on 16 vCPUs."]}}